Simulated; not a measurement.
{"material": "amorphous Zn₇₈Ga₁₂Al₁₀ oxide", "nominal_atomic_percent": {"Al": 4.74, "Ga": 5.69, "O": 52.61, "Zn": 36.97}, "how_its_cells_were_made": "The learned potential PET-MAD-S 1.6 cooled 6 melts of about 97 atoms (starting temperature 2300 to 2700 K) at 51 to 59 K/ps, with its pressure corrected to DFT's, to 45% of their starting temperature, and then to 300 K in a few ps. VASP, in r²SCAN+rVV10 without spin, then relaxed each glass's atoms and volume at 0 K. Springs kept the hot anions from pairing. So fast a quench leaves more disorder than a real glass has, and the composition may really crystallise or unmix.", "cell": "Number 6 of 6. One cell's values scatter about the glass's.", "atoms_in_the_cell": {"Al": 4, "Ga": 6, "O": 51, "Zn": 36}, "structure": {"method": "A learned potential's quench, last relaxed in r²SCAN+rVV10 by our DFT code.", "cubic_cell_side_angstrom": 10.509, "positions_angstrom": {"Al": [[1.22, 10.32, 3.42], [0.09, 10.16, 0.58], [4.05, 3.55, 9.5], [9.0, 2.38, 0.01]], "Ga": [[0.78, 6.34, 7.41], [7.87, 6.48, 7.79], [3.04, 2.5, 4.23], [5.27, 6.08, 9.46], [5.43, 7.59, 5.59], [0.27, 1.1, 6.04]], "O": [[4.51, 3.32, 2.91], [2.85, 4.48, 0.16], [1.91, 3.99, 3.37], [1.97, 1.34, 2.84], [5.64, 8.49, 4.01], [10.46, 3.21, 0.49], [6.24, 9.91, 9.56], [1.76, 7.15, 8.78], [9.6, 6.75, 8.3], [0.63, 0.35, 7.64], [9.85, 8.95, 10.04], [0.83, 7.05, 3.93], [5.58, 4.48, 10.39], [6.72, 2.96, 5.07], [0.26, 9.54, 2.18], [6.95, 6.82, 9.36], [2.5, 9.17, 3.87], [2.03, 5.83, 6.07], [6.68, 8.14, 1.48], [1.37, 7.28, 1.01], [8.46, 2.51, 8.88], [3.91, 8.36, 6.38], [7.02, 0.42, 3.12], [8.72, 7.92, 3.75], [7.6, 2.96, 1.0], [9.54, 5.01, 5.29], [9.36, 3.0, 3.05], [8.47, 9.95, 7.93], [6.19, 0.52, 6.61], [6.92, 7.67, 6.7], [7.59, 4.7, 7.53], [3.9, 9.67, 1.58], [0.02, 10.39, 4.7], [4.2, 0.89, 4.67], [1.57, 2.24, 5.49], [9.27, 2.17, 6.27], [0.6, 4.45, 7.92], [3.63, 10.33, 8.24], [5.38, 2.62, 8.46], [4.24, 5.09, 8.31], [7.08, 5.4, 3.06], [0.56, 8.08, 6.53], [5.12, 5.88, 5.13], [4.33, 2.03, 0.22], [2.61, 2.76, 8.67], [3.92, 6.51, 2.12], [9.12, 0.72, 0.63], [4.26, 7.56, 9.83], [9.34, 6.13, 1.13], [1.5, 0.47, 0.04], [3.85, 3.41, 5.76]], "Zn": [[2.7, 6.42, 10.42], [8.52, 4.51, 1.92], [8.63, 3.31, 4.82], [7.82, 7.02, 0.54], [3.04, 0.88, 1.14], [1.23, 3.79, 9.72], [3.86, 5.29, 6.44], [6.65, 9.35, 7.65], [0.88, 5.2, 4.51], [8.31, 1.51, 2.42], [9.36, 3.87, 7.4], [4.13, 10.47, 6.39], [6.9, 3.72, 9.08], [2.7, 8.03, 2.21], [8.01, 1.21, 7.38], [5.03, 0.87, 9.24], [2.08, 3.41, 6.91], [10.1, 8.45, 4.94], [3.22, 8.39, 8.31], [5.68, 6.83, 2.69], [5.22, 8.91, 0.41], [8.13, 9.94, 9.89], [7.36, 9.07, 3.12], [3.25, 4.72, 2.14], [6.24, 1.09, 4.69], [2.04, 0.89, 8.76], [10.38, 7.45, 2.32], [4.33, 9.86, 3.46], [8.4, 6.14, 4.3], [10.25, 9.15, 7.96], [2.2, 7.78, 5.29], [0.03, 7.09, 10.07], [5.5, 2.82, 6.6], [5.69, 4.33, 4.11], [0.7, 2.88, 2.32], [5.63, 3.01, 1.34]]}}, "density": {"method": "The volume that VASP's r²SCAN+rVV10 gave after the learned potential's quench.", "known_error": "It was 4% from the measured density (root mean square) in 45 oxide glasses and dense films.", "g_per_cm3": 5.29}, "thermal_conductivity": {"method": "Calculated by the harmonic theory of Allen and Feldman, in r²SCAN+rVV10 without spin, by our plane-wave PAW DFT code. That relaxed the cell's atoms again at its volume, to 0.003 eV/Å, and found its force constants by perturbation theory, at 500 eV and Γ. They were interpolated to 4×4×4 wavevectors, with the long-ranged forces of the Born charges. A mode's diffusivity sums its couplings to the others by the heat flux, and we gave that sum's delta function a Gaussian's standard deviation of 1 meV, which is four spacings of the lower half of the modes. The modes have Bose–Einstein statistics, and the structure is frozen at every temperature. Anharmonicity, the long free paths of sound waves, any electrons' heat and a film's interfaces are left out.", "known_error": "It usually reads low, and it failed its check on films. For about 55 bulk oxide glasses at room temperature, it gave a median 0.8 of the measured value, and 0.65 to 1.1 for eight in ten. About a quarter of those were measured as diffusivities, which we multiplied by our own heat capacities. For 19 oxide and nitride films the median was 0.8 too, but that range was 0.5 to 1.6, and it predicted the changes between one laboratory's films no better than assuming none. In–Zn and In–Ga–Zn oxides read 0.45 to 0.75, and no oxide of Hf or Zr could be checked. Other temperatures are nearly unchecked, and the cold values can be much lower still, as Si₃N₄'s was at 100 K.", "at_300_k_w_per_m_k": 0.786, "along_x_y_and_z_at_300_k_w_per_m_k": [0.802, 0.735, 0.819], "by_temperature_w_per_m_k": {"100 K": 0.47, "150 K": 0.601, "200 K": 0.687, "250 K": 0.746, "300 K": 0.786, "400 K": 0.834, "500 K": 0.86, "600 K": 0.875}}, "dielectric_response": {"method": "Perturbation theory in r²SCAN+rVV10 by our DFT code, on a shifted 2×2×2 mesh, with the ions' part from the harmonic modes at Γ. One soft mode can dominate that part in a cell.", "known_error": "These weren't themselves checked against measurements. In 356 oxide cells both constants were a median 2% above those of a method in VASP, whose static constant erred by about 25% against measured oxides. That one was 1.6 to 1.8 times too high for five of nine films with much La or Zr, and only 0.4 to 0.6 of the four highest measured constants, those of Nb₂O₅, SrTa₂O₆, LaLuO₃ and a bismuth borate.", "electronic_dielectric_constant": 3.96, "static_dielectric_constant": 12.7, "mean_born_charges_e": {"Al": 2.71, "Ga": 2.89, "O": -2.02, "Zn": 2.09}}, "run_times": ["r²SCAN+rVV10 relaxation, perturbation theory with a field and Allen–Feldman sums in our DFT code (97 atoms): 541 s on 16 vCPUs (AMD EPYC)."]}